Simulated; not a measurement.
{"title": "Diffusion of W through RhAl, by Al vacancies", "series": ["Guests in RhAl, on the Al site", "W in intermetallic compounds, on a host atom's site"], "method": "Plane-wave PAW DFT in our DFT code, in a neutral periodic cell of the ideal crystal, of fixed size, at 0 K, with no zero-point energy or spin–orbit coupling. The learned potential PET-OMat-S 1.0 proposed starting structures, and gives none of the values. r²SCAN relaxed them with quicker settings: a 2×2×2 k-mesh, a smearing of 0.2 eV, coarser grids, larger cores for a host's late metals, and plane waves that fade out around 390 eV. r²SCAN's energies are single points at those structures, on a 8×8×8 mesh (interpolated from a coarser one) with that cutoff at 450 eV and a search for lower electronic and magnetic states, and are extrapolated from a smearing of 0.1 eV to none. PBEsol, RPBE and optB86b-vdW gave single points on the coarse mesh, with spin only where r²SCAN has moments and with those structures stretched to each one's own lattice, and take r²SCAN's correction for the mesh.", "search": "The potential found 9 forms and tried 33 paths between them. r²SCAN then made 10 relaxations, screened the saddles that could matter by single points, and made 3 climbing-image elastic bands, from bent starts. No saddle's vibrations were calculated. The search allows one vacancy, within 5.4 Å of the guest, and at most one host atom on a wrong site, so it leaves out clusters of vacancies. This is diffusion through the perfect lattice, while in a real film grain boundaries are often much faster.", "definitions": "The migration barrier is the highest saddle of the lowest path found on which the guest can travel without end, over the defect's lowest form. The pair has to travel as a whole, so the vacancy must also get round the guest, or leave it and come back. A binding energy is positive where the two attract. The activation energies are the highest saddle over the lone guest on its site, with and without the cost of making the vacancy, and hold at low temperature while few guests are paired. But where a vacancy costs less than the binding energy, most guests on these sites are paired in equilibrium, so the one with equilibrium vacancies counts from the pair, and equals the migration barrier. Clusters aren't allowed for. A guest that prefers another sort of site has to pay that difference too. A removed host atom goes to a reservoir at either of two limits. Each is where the host meets that pure element (face-centred cubic Rh; face-centred cubic Al) or, if that comes first, where the other element's vacancies cost nothing. Each method has its own limits, which are named as in r²SCAN. These are outer bounds, which ignore antisites, the host's other compounds and any that the guest would form. A relaxation volume is by how much the defect would swell a free crystal, and directions are on the conventional cell's three axes.", "known_errors": "Against measurements, the main method's activation energies with equilibrium vacancies, taken at a pure element's chemical potential or midway between the two and not at these records' narrower limits, were 51% off on average (2.25 eV, and at worst 101% too high, for Mo in MoSi₂) for 10 cases in TiC, ZrC, NbC, NiAl, MoSi₂, TiSi₂, CoSi₂ and TiN, and 9 were too high. That misses our mark for the values. The other functionals erred alike. The cell's size and the search's limits explain a part. The rest, which wasn't tested, is probably that real samples are off stoichiometry, and diffuse by clusters of defects or along boundaries. So diffusion in a real film may be many decades faster. The barrier wasn't checked apart from the other terms. In tests, a final mesh 1.6 times as dense moved 9 barriers by 0.01 eV on average (0.4% of their size, and 0.03 eV at most), and 21 vacancies' formation energies by 0.03 eV on average (1.4% of their size, and 0.13 eV at most). Cells of twice the size moved 14 barriers by 0.09 eV on average (3.0% of their size, and 0.39 eV at most), and 12 vacancies' formation energies by 0.07 eV on average (2.3% of their size, and 0.29 eV at most). VASP in our DFT code's place moved 7 barriers by 0.01 eV on average (0.3% of their size, and 0.02 eV at most), and 4 vacancies' formation energies by 0.01 eV on average (0.3% of their size, and 0.02 eV at most). The search can miss a lower path or form. Of 53 routes that a test searched again, twice as hard and with other potentials, 4 ended with a saddle or a resting form over 0.1 eV lower, and 2 with one that much higher, by up to 23% of the barrier. Binding energies are less sure in proportion. The denser mesh moved 7 of them by 0.03 eV on average (9% of their size, and 0.06 eV at most), and the larger cells moved 10 by 0.04 eV (10%, and 0.14 eV at most).", "host": {"name": "RhAl", "structure": "CsCl type", "space_group": "Pm-3m (221)", "r²SCAN lattice constants, Å": [2.979, 2.979, 2.979], "r²SCAN bulk modulus, GPa": 213, "supercell": "108 sites, at least 12.64 Å from their images", "formation energy, eV per atom": {"r²SCAN": -1.16, "PBEsol": -1.09, "RPBE": -1.06, "optB86b-vdW": -1.07}, "r²SCAN mean Bader charges, e": {"Rh": -2.15, "Al": 2.15}, "r²SCAN chemical potentials, in eV from the pure elements'": {"Rh-rich (where Al vacancies cost nothing)": {"Rh": -0.2, "Al": -2.13}, "Al-rich (where Rh vacancies cost nothing)": {"Rh": -1.98, "Al": -0.34}}}, "values": {"migration barrier, eV": {"r²SCAN": 3.56, "PBEsol": 3.58, "RPBE": 3.23, "optB86b-vdW": 3.37}, "vacancy's formation energy, eV": {"against pure Al": {"r²SCAN": 2.13, "PBEsol": 2.22, "RPBE": 1.89, "optB86b-vdW": 2.02}, "Rh-rich (where Al vacancies cost nothing)": {"r²SCAN": 0.0, "PBEsol": 0.05, "RPBE": 0.0, "optB86b-vdW": 0.0}, "Al-rich (where Rh vacancies cost nothing)": {"r²SCAN": 1.78, "PBEsol": 1.98, "RPBE": 1.59, "optB86b-vdW": 1.73}}, "activation energy with equilibrium vacancies, eV": {"Rh-rich (where Al vacancies cost nothing)": {"r²SCAN": 3.56, "PBEsol": 3.58, "RPBE": 3.23, "optB86b-vdW": 3.37}, "Al-rich (where Rh vacancies cost nothing)": {"r²SCAN": 5.01, "PBEsol": 5.25, "RPBE": 4.58, "optB86b-vdW": 4.84}}, "binding energy of the lowest pair, eV": {"r²SCAN": 0.33, "PBEsol": 0.31, "RPBE": 0.23, "optB86b-vdW": 0.26}, "activation energy at a fixed concentration of vacancies, eV": {"r²SCAN": 3.23, "PBEsol": 3.27, "RPBE": 3.0, "optB86b-vdW": 3.11}, "r²SCAN binding energy of a pair 5.16 Å apart, partly with the quicker settings, eV": 0.2, "the path's highest hop that moves the guest": {"in which": "the guest moves 2.82 Å", "its top over the lowest pair, eV": {"r²SCAN": 3.56, "PBEsol": 3.58, "RPBE": 3.23, "optB86b-vdW": 3.37}}, "directions": "That barrier is for travel in all three dimensions.", "agreement": "r²SCAN, PBEsol, RPBE and optB86b-vdW put the migration barrier from 3.23 to 3.58 eV, a spread of 10% of r²SCAN's value."}, "rates": {"about": "Each is log₁₀ of a rate in s⁻¹, as ν exp(−E/kT) with that functional's energy. ν is 3.4 THz, the frequency in a sine-shaped well of the limiting hop's r²SCAN height, length and mass. That leaves out the entropy and the number of equivalent hops, which can add two or more decades, and an error of 0.1 eV is 0.75 decades at 400 °C.", "one pair's passages over the highest saddle": {"100 °C": {"r²SCAN": -35.5, "PBEsol": -35.8, "RPBE": -31.0, "optB86b-vdW": -32.9}, "400 °C": {"r²SCAN": -14.1, "PBEsol": -14.3, "RPBE": -11.6, "optB86b-vdW": -12.7}, "800 °C": {"r²SCAN": -4.2, "PBEsol": -4.3, "RPBE": -2.6, "optB86b-vdW": -3.3}}}, "the lowest form, in r²SCAN": {"form": "The guest is on a site of Al, 0.08 Å from its centre. Empty site: Al (2.9 Å from the guest).", "guest's nearest atoms' distances, Å": {"Rh": [2.54, 2.55, 2.55, 2.55, 2.63, 2.63, 2.63, 2.63], "Al": [3.0, 3.0, 3.0, 3.0, 3.07]}, "guest's Bader charge, e": 1.01, "guest's Bader volume, Å³": 13.5, "guest's moment, μB": 0.0, "relaxation volume, Å³": -0.4, "atoms around the guest (x y z from it, Å)": "Rh -1.49 -1.42 -1.49; Rh 1.49 -1.42 1.49; Rh -1.50 -1.42 1.49; Rh 1.50 -1.42 -1.49; Rh -1.49 1.58 1.49; Rh 1.49 1.58 -1.49; Rh -1.49 1.58 -1.49; Rh 1.49 1.58 1.49; Al 0.00 0.07 3.00; Al 0.00 0.07 -3.00; Al -3.00 0.07 0.00; Al 3.00 0.07 0.00; Al 0.00 3.07 0.00"}, "the highest saddle, in r²SCAN": {"on a hop in which": "the guest moves 2.82 Å", "guest's nearest atoms' distances, Å": {"Rh": [2.31, 2.38, 2.4, 2.5]}, "guest's Bader charge, e": 1.0, "guest's Bader volume, Å³": 16.4, "guest's moment, μB": 0.75, "relaxation volume, Å³": 6.5, "atoms around the guest (x y z from it, Å)": "Rh 1.66 0.00 1.61; Rh -1.98 0.00 1.33; Rh 1.35 0.00 -1.99; Rh -1.75 0.00 -1.78; Al -0.21 -1.44 2.71; Al -0.21 1.44 2.71; Al 2.74 -1.45 -0.24; Al 2.74 1.45 -0.24; Rh 1.28 -2.92 1.26; Rh 1.29 2.92 1.26"}, "path": {"about": "Energies here are r²SCAN's with the quicker settings, over form A, which is the lowest with the final ones. These hops can be repeated without end, and each round advances the guest by 2.11 Å along [1 -1 0] on average.", "forms": {"A": {"energy, eV": 0.0, "form": "The guest is on a site of Al, 0.08 Å from its centre. Empty site: Al (2.9 Å from the guest)."}, "B": {"energy, eV": 0.11, "form": "The guest is on a site of Al, 0.03 Å from its centre. Empty site: Al (4.2 Å from the guest)."}}, "hops": [{"from": "A", "to": "B", "in which": "an atom of Al moves 2.88 Å", "top, eV": 2.1}, {"from": "B", "to": "A", "in which": "an atom of Al moves 2.88 Å", "top, eV": 2.1}, {"from": "A", "to": "A", "in which": "the guest moves 2.82 Å", "top, eV": 3.58}]}, "run_times": ["r²SCAN relaxation of the perfect supercell, in our DFT code (108 atoms): 87 s on 16 vCPUs (AMD EPYC).", "r²SCAN single points at the full cutoff, on the fine mesh with a search for lower electronic states, and on the coarse mesh, in our DFT code, 6 runs (107 to 108 atoms): 29 to 45 s each on one H100.", "single points in PBEsol, RPBE, optB86b-vdW, in our DFT code, 4 runs (107 to 108 atoms): 9 to 45 s each on one H100.", "relaxations of a reference crystal or molecule in each functional, in our DFT code, 8 runs (1 to 2 atoms): 5 to 16 s each on 8 vCPUs (AMD EPYC).", "a search for forms and paths with the learned potential PET-OMat-S 1.0, which only proposes structures (107 atoms): 224 s on 8 vCPUs (Intel Xeon).", "a stretch of the search for the lowest path, which is many r²SCAN relaxations and elastic bands, in our DFT code (107 atoms): 152 s on one H100.", "a search for single sites' forms with the learned potential PET-OMat-S 1.0, which only proposes structures, 2 runs (107 to 108 atoms): 29 to 154 s each on 4 vCPUs (Intel Xeon).", "r²SCAN relaxations of one site, in our DFT code, 2 runs (107 to 108 atoms): 57 to 107 s each on 8 vCPUs (AMD EPYC, AMD EPYC 9755)."]}